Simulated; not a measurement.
{"formula": "Cd4TeSe3", "space_group": "R3m", "property": "point defect", "of": {"defect": "Se on Te's site"}, "method": {"name": "DD-RSH-CAM supercell at one k-point, with the atoms held where r²SCAN+rVV10 left them after a search in PBEsol, and corrected for its size", "program": "VASP 6.6.1, with our DFT code for the band gap and the permittivities, and pydefect 0.10.1 for the correction", "known_error": "This sort of defect wasn't checked systematically, but donors' levels deeper than 0.1 eV were 0.4 eV from measured ones on average, and anion vacancies' 0.2 eV."}, "notes": ["Those differ slightly, which adds to the error of any difference between the runs, and can by itself fail a check.", "An electron that might trap itself beside it wasn't sought. Only the nearest neighbours are listed, so longer bonds may be left out.", "The remaining notes are on the crystal's structure and ground state.", "The ground state's two gaps alone don't show whether spin–orbit coupling has inverted the bands.", "With spin–orbit coupling a gap in r²SCAN+rVV10 is usually too narrow, unless the bands are inverted, so it needn't be nearer the real one than the gap without."], "caution": "Some of these results are doubtful; see the notes after them.", "structure": {"cell": {"a": 4.388, "c": 42.991}, "sites": [["Cd", "3a", 0, 0, 0], ["Cd", "3a", 0, 0, 0.2419], ["Cd", "3a", 0, 0, 0.4943], ["Cd", "3a", 0, 0, 0.747], ["Te", "3a", 0, 0, 0.3074], ["Se", "3a", 0, 0, 0.0612], ["Se", "3a", 0, 0, 0.5559], ["Se", "3a", 0, 0, 0.8085]], "relaxed_in": "r²SCAN+rVV10", "starting_structure": "a calculated one from the Alexandria database"}, "values": {"host_band_gap_eV": 1.31, "stable_charges": [0], "transition_levels": []}, "ground_state": {"method": "r²SCAN+rVV10", "program": "our DFT code", "energy_above_hull_meV_per_atom": 14, "magnetic_order": "none"}, "notes_on_the_results": {"notes": ["Charges from +2 to −2 were calculated, in a supercell of 56 atoms whose images lie 11.6 Å apart. There, at one mean-value k-point, away from Γ, VASP relaxed 13 defect structures with PBEsol, and then, with r²SCAN+rVV10, the best at each charge that the defect held. A relaxation stops, often at its first step in the second functional, once it is predicted to gain under 4 meV more in the first or 8 meV in the second, and that gain is counted. One that runs out of steps may have up to 50 meV left. The size correction (after Kumagai and Oba) uses a static permittivity of 9.8 to 10.0 by axis, from our DFT code's perturbation theory with r²SCAN. That functional gives this crystal a direct gap of only 0.53 eV, so the permittivity is a rough one, from a coarse k-mesh that avoids the points of high symmetry.", "VASP then ran DD-RSH-CAM on two of the defect's structures and on the perfect cell, with the atoms held. Those are the states that were stable in r²SCAN or might become so, and the hybrid hasn't tested any other charge. The valence-band top is the perfect cell's highest level, moved by r²SCAN's step from its k-point to the true top, and the gap of 1.3 eV is DD-RSH-CAM's by our DFT code. These values leave out spin–orbit coupling, which narrows the ground state's gap by 0.26 eV. DD-RSH-CAM's share of exact exchange falls from 100% at short range to 14% at long range, which is the inverse of the crystal's electronic permittivity, and is half way between at 0.4 Å.", "The defect is neutral at every Fermi level, with no level found in the gap. No positive state was found to be stable in the gap (though the crossing (+1/0) lies only 0.13 eV inside the valence band). No negative state was found to be stable in the gap.", "Counting from the valence-band top, the study from r²SCAN+rVV10's energies, in HSE06's gap of 0.9 eV, has no level in the gap.", "At a charge of 0, it has 4 Cd at 2.63 to 2.69 Å, where Te had 4 Cd at 2.77 to 2.82 Å.", "The remaining notes are on the crystal's structure and ground state.", "Another structure of this formula, one from the Materials Project in space group Pmm2, lies 6 meV per atom below the crystal.", "In r²SCAN+rVV10, a gap as narrow as this crystal's is often half the real one, or less."]}, "run_times": {"this_property": ["Our DFT code, r²SCAN DFPT permittivity and Born charges with their ground state (8 atoms, 196 k-points, further k-points of its own for the field's response): 56 s on 16 vCPUs (AMD EPYC).", "Our DFT code, RPA@r²SCAN dielectric matrix at one q-point with its ground state (8 atoms, 4 k-points, 997 empty bands, 150 eV screening cutoff): 18 s on 16 vCPUs (AMD EPYC).", "Our DFT code, DD-RSH-CAM single point (8 atoms, 100 k-points): 80 min on 16 vCPUs (AMD EPYC).", "Our DFT code, r²SCAN single point, 2 runs (8 atoms): 10 s (49 k-points) and 12 s (196 k-points) on 4 vCPUs (AMD EPYC).", "Our DFT code, r²SCAN single point with band energies, 3 runs (8 atoms): from 11 s (100 k-points, bands at 4 k-points) to 22 s (98 k-points, bands at 59 k-points) on 4 vCPUs (AMD EPYC), summing to 45 s.", "Our DFT code, HSE06 single point (8 atoms, 100 k-points): 40 min on 16 vCPUs (AMD EPYC).", "Our DFT code, r²SCAN DFPT permittivity and Born charges with their ground state (8 atoms, 49 k-points): 7.3 min on 4 vCPUs (AMD EPYC).", "Our DFT code, r²SCAN DFPT Γ-point phonons with their ground state (8 atoms, 49 k-points): 9.7 min on 16 vCPUs (AMD EPYC).", "pydefect, finite-size charge corrections, 15 runs: 2 to 4 s each on 4 vCPUs, summing to 41 s.", "Its runs, timed or not, include those on the perfect crystal, and the semilocal search for the defect's structures."]}}